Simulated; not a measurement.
{"series": "added S, on bare Si(100), with buckled dimers (p(2×2))", "what_changes": "the coverage", "about": "These values are gathered from the members' own records, and the series may have further members that aren't given here. A pair of members is compared in the methods that have both. The methods disagree on it if two put it in opposite orders, each by more than any stated margin, and it's otherwise too close to tell if one is within that margin. Signs are counted likewise. A percentage is null where the mean size is within the margin. Agreement between methods doesn't show that they're right.", "quantities": [{"quantity": "the mean energy of 1/2 S₂(g) → S(surface), in eV", "methods_and_checks": ["r²SCAN+rVV10, on the lowest structures that a search on learned potentials and DFT's relaxations found. A mean or a change counts from the starting surface. RPBE, rev-vdW-DF2 and HSE06 are single points on the r²SCAN+rVV10 structures and lattice, and of those only rev-vdW-DF2 has dispersion. The cell keeps the untreated lattice, so a modified layer can be strained. Energies have no zero-point, thermal or spin–orbit terms, and none is a barrier. Against measurements, r²SCAN+rVV10 overbound atoms on metals by a mean 12% of their bonds (28% for halogens), where RPBE erred by 5%, and its shifts of levels were off by 38%. Both missed our marks. No binding energy was checked on a semiconductor."], "members": [{"member": "0.8 per nm², or 1/8 for each (1×1) cell of the unreconstructed face", "note": "The added atoms lie on the surface, and break none of its back bonds.", "r²SCAN+rVV10": -2.55, "RPBE": -2.05, "rev-vdW-DF2": -2.35, "HSE06": -2.45}, {"member": "1.7 per nm², or 1/4 for each (1×1) cell of the unreconstructed face", "note": "The added atoms lie on the surface, and break none of its back bonds.", "r²SCAN+rVV10": -2.55, "RPBE": -2.04, "rev-vdW-DF2": -2.34, "HSE06": -2.44}, {"member": "3.4 per nm², or 1/2 for each (1×1) cell of the unreconstructed face", "note": "Back bonds broken in the cell: 2. Added atoms that lie beneath a neighbour: 0.", "r²SCAN+rVV10": -2.47, "RPBE": -1.97, "rev-vdW-DF2": -2.34, "HSE06": -2.3}, {"member": "6.8 per nm², or 1 for each (1×1) cell of the unreconstructed face", "note": "Back bonds broken in the cell: 6. Added atoms that lie beneath a neighbour: 0. Atoms other than H, N, O, S and halogens that lie over 1.2 Å from the starting places that they best match: 4 Si (up to 3.9 Å). New bonds among the surface's own atoms: 2 Si–Si.", "r²SCAN+rVV10": -2.5, "RPBE": -2.0, "rev-vdW-DF2": -2.37, "HSE06": -2.35}, {"member": "10.2 per nm², or 3/2 for each (1×1) cell of the unreconstructed face", "note": "Back bonds broken in the cell: 9. Added atoms that lie beneath a neighbour: 1. Atoms other than H, N, O, S and halogens that lie over 1.2 Å from the starting places that they best match: 5 Si (up to 3.9 Å). New bonds among the surface's own atoms: 1 Si–Si.", "r²SCAN+rVV10": -2.29, "RPBE": -1.75, "rev-vdW-DF2": -2.17, "HSE06": -2.12}, {"member": "13.5 per nm², or 2 for each (1×1) cell of the unreconstructed face", "note": "Back bonds broken in the cell: 14. Added atoms that lie beneath a neighbour: 4. Atoms other than H, N, O, S and halogens that lie over 1.2 Å from the starting places that they best match: 6 Si (up to 5.8 Å; 6 lifted by over 1.5 Å, and at most 5.1). New bonds among the surface's own atoms: 2 Si–Si.", "r²SCAN+rVV10": -2.19, "RPBE": -1.78, "rev-vdW-DF2": -2.07, "HSE06": -2.09}], "agreement": {"margin": 0.03, "all methods": {"on_each_member's_sign": {"agree": 6, "disagree": 0}, "on_each_pair's_order": {"agree": 8, "disagree": 0, "too_close_to_tell": 7}}, "RPBE against r²SCAN+rVV10": {"on_each_member's_sign": {"agree": 6, "disagree": 0}, "on_each_pair's_order": {"agree": 12, "disagree": 0, "too_close_to_tell": 3}, "mean_difference": 0.493, "mean_absolute_difference_as_percent_of_the_mean_size": 20.3, "mean_absolute_difference_in_changes_between_members_as_percent_of_their_mean_size": 26.1}, "rev-vdW-DF2 against r²SCAN+rVV10": {"on_each_member's_sign": {"agree": 6, "disagree": 0}, "on_each_pair's_order": {"agree": 9, "disagree": 0, "too_close_to_tell": 6}, "mean_difference": 0.152, "mean_absolute_difference_as_percent_of_the_mean_size": 6.3, "mean_absolute_difference_in_changes_between_members_as_percent_of_their_mean_size": 26.4}, "HSE06 against r²SCAN+rVV10": {"on_each_member's_sign": {"agree": 6, "disagree": 0}, "on_each_pair's_order": {"agree": 12, "disagree": 0, "too_close_to_tell": 3}, "mean_difference": 0.133, "mean_absolute_difference_as_percent_of_the_mean_size": 5.5, "mean_absolute_difference_in_changes_between_members_as_percent_of_their_mean_size": 23.0}}}, {"quantity": "the rise of the vacuum level over the slab's inside, in eV", "methods_and_checks": [{"for": ["0.8 per nm², or 1/8 for each (1×1) cell of the unreconstructed face", "1.7 per nm², or 1/4 for each (1×1) cell of the unreconstructed face"], "about": "r²SCAN+rVV10, on the lowest structures that a search on learned potentials and DFT's relaxations found. A mean or a change counts from the starting surface. RPBE, rev-vdW-DF2 and HSE06 are single points on the r²SCAN+rVV10 structures and lattice, and of those only rev-vdW-DF2 has dispersion. The cell keeps the untreated lattice, so a modified layer can be strained. Energies have no zero-point, thermal or spin–orbit terms, and none is a barrier. Against measurements, r²SCAN+rVV10 overbound atoms on metals by a mean 12% of their bonds (28% for halogens), where RPBE erred by 5%, and its shifts of levels were off by 38%. Both missed our marks. No binding energy was checked on a semiconductor."}, {"for": ["3.4 per nm², or 1/2 for each (1×1) cell of the unreconstructed face", "6.8 per nm², or 1 for each (1×1) cell of the unreconstructed face", "10.2 per nm², or 3/2 for each (1×1) cell of the unreconstructed face", "13.5 per nm², or 2 for each (1×1) cell of the unreconstructed face"], "about": "r²SCAN+rVV10, on the lowest structures that a search on learned potentials and DFT's relaxations found. A mean or a change counts from the starting surface. RPBE, rev-vdW-DF2 and HSE06 are single points on the r²SCAN+rVV10 structures and lattice, and of those only rev-vdW-DF2 has dispersion. The cell keeps the untreated lattice, so a modified layer can be strained. Energies have no zero-point, thermal or spin–orbit terms, and none is a barrier. Against measurements, r²SCAN+rVV10 overbound atoms on metals by a mean 12% of their bonds (28% for halogens), where RPBE erred by 5%, and its shifts of levels were off by 38%. Both missed our marks. No binding energy was checked on a semiconductor. A rebuilt layer's shift of levels depends on the structure that its search ended in, which all the methods share. In 76 such layers a second search moved it by a mean 22% (0.24 eV) in r²SCAN+rVV10, and by up to 2 eV, with a change of sign. It moved 78 plain overlayers' shifts by a mean 4%, and seven of those by 0.05 to 0.5 eV."}], "members": [{"member": "0.8 per nm², or 1/8 for each (1×1) cell of the unreconstructed face", "r²SCAN+rVV10": 0.05, "RPBE": 0.06, "rev-vdW-DF2": 0.07, "HSE06": 0.07}, {"member": "1.7 per nm², or 1/4 for each (1×1) cell of the unreconstructed face", "r²SCAN+rVV10": 0.11, "RPBE": 0.12, "rev-vdW-DF2": 0.14, "HSE06": 0.14}, {"member": "3.4 per nm², or 1/2 for each (1×1) cell of the unreconstructed face", "r²SCAN+rVV10": 0.53, "RPBE": 0.54, "rev-vdW-DF2": 0.57, "HSE06": 0.56}, {"member": "6.8 per nm², or 1 for each (1×1) cell of the unreconstructed face", "r²SCAN+rVV10": 0.58, "RPBE": 0.58, "rev-vdW-DF2": 0.61, "HSE06": 0.66}, {"member": "10.2 per nm², or 3/2 for each (1×1) cell of the unreconstructed face", "r²SCAN+rVV10": 0.72, "RPBE": 0.69, "rev-vdW-DF2": 0.74, "HSE06": 0.81}, {"member": "13.5 per nm², or 2 for each (1×1) cell of the unreconstructed face", "r²SCAN+rVV10": 0.28, "RPBE": 0.32, "rev-vdW-DF2": 0.32, "HSE06": 0.37}], "agreement": {"margin": 0.03, "all methods": {"on_each_member's_sign": {"agree": 6, "disagree": 0}, "on_each_pair's_order": {"agree": 15, "disagree": 0}}, "RPBE against r²SCAN+rVV10": {"on_each_member's_sign": {"agree": 6, "disagree": 0}, "on_each_pair's_order": {"agree": 15, "disagree": 0}, "mean_difference": 0.00667, "mean_absolute_difference_as_percent_of_the_mean_size": 4.4, "mean_absolute_difference_in_changes_between_members_as_percent_of_their_mean_size": 7.6}, "rev-vdW-DF2 against r²SCAN+rVV10": {"on_each_member's_sign": {"agree": 6, "disagree": 0}, "on_each_pair's_order": {"agree": 15, "disagree": 0}, "mean_difference": 0.03, "mean_absolute_difference_as_percent_of_the_mean_size": 7.9, "mean_absolute_difference_in_changes_between_members_as_percent_of_their_mean_size": 3.2}, "HSE06 against r²SCAN+rVV10": {"on_each_member's_sign": {"agree": 6, "disagree": 0}, "on_each_pair's_order": {"agree": 15, "disagree": 0}, "mean_difference": 0.0567, "mean_absolute_difference_as_percent_of_the_mean_size": 15.0, "mean_absolute_difference_in_changes_between_members_as_percent_of_their_mean_size": 11.6}}}, {"quantity": "the energy to take off Si(g), in eV", "methods_and_checks": ["r²SCAN+rVV10. Each value is one local removal from the lowest structure that a search found, with ligands from within 5 Å. What stays behind was only relaxed, so a value is an upper bound, and can jump by several eV between members with the atom that was within reach and how well its hole heals. All the methods share those structures, so their agreement doesn't make such a jump a trend in etching. None has been checked against a measurement. RPBE, rev-vdW-DF2 and HSE06 are single points on the r²SCAN+rVV10 structures and lattice, and of those only rev-vdW-DF2 has dispersion. The cell keeps the untreated lattice, so a modified layer can be strained. Energies have no zero-point, thermal or spin–orbit terms, and none is a barrier."], "members": [{"member": "0.8 per nm², or 1/8 for each (1×1) cell of the unreconstructed face", "note": "Bonds cut: 3 Si–Si and 1 Si–S.", "r²SCAN+rVV10": 4.86, "RPBE": 4.27, "rev-vdW-DF2": 4.51, "HSE06": 4.69}, {"member": "1.7 per nm², or 1/4 for each (1×1) cell of the unreconstructed face", "note": "Bonds cut: 3 Si–Si and 1 Si–S.", "r²SCAN+rVV10": 5.3, "RPBE": 4.73, "rev-vdW-DF2": 4.94, "HSE06": 5.18}, {"member": "3.4 per nm², or 1/2 for each (1×1) cell of the unreconstructed face", "note": "Bonds cut: 2 Si–Si and 2 Si–S. Its own record lists a doubt.", "r²SCAN+rVV10": 6.0, "RPBE": 5.53, "rev-vdW-DF2": 5.96, "HSE06": 5.98}, {"member": "6.8 per nm², or 1 for each (1×1) cell of the unreconstructed face", "note": "Bonds cut: 3 Si–Si and 1 Si–S.", "r²SCAN+rVV10": 6.0, "RPBE": 5.23, "rev-vdW-DF2": 5.62, "HSE06": 5.8}, {"member": "10.2 per nm², or 3/2 for each (1×1) cell of the unreconstructed face", "note": "Bonds cut: 2 Si–Si and 2 Si–S.", "r²SCAN+rVV10": 6.14, "RPBE": 5.44, "rev-vdW-DF2": 5.79, "HSE06": 5.95}, {"member": "13.5 per nm², or 2 for each (1×1) cell of the unreconstructed face", "note": "Bonds cut: 4 Si–S.", "r²SCAN+rVV10": 7.67, "RPBE": 6.77, "rev-vdW-DF2": 7.14, "HSE06": 7.52}], "agreement": {"margin": 0.03, "all methods": {"on_each_member's_sign": {"agree": 6, "disagree": 0}, "on_each_pair's_order": {"agree": 13, "disagree": 1, "too_close_to_tell": 1}}, "RPBE against r²SCAN+rVV10": {"on_each_member's_sign": {"agree": 6, "disagree": 0}, "on_each_pair's_order": {"agree": 13, "disagree": 1, "too_close_to_tell": 1}, "mean_difference": -0.667, "mean_absolute_difference_as_percent_of_the_mean_size": 11.1, "mean_absolute_difference_in_changes_between_members_as_percent_of_their_mean_size": 17.3}, "rev-vdW-DF2 against r²SCAN+rVV10": {"on_each_member's_sign": {"agree": 6, "disagree": 0}, "on_each_pair's_order": {"agree": 13, "disagree": 1, "too_close_to_tell": 1}, "mean_difference": -0.335, "mean_absolute_difference_as_percent_of_the_mean_size": 5.6, "mean_absolute_difference_in_changes_between_members_as_percent_of_their_mean_size": 15.4}, "HSE06 against r²SCAN+rVV10": {"on_each_member's_sign": {"agree": 6, "disagree": 0}, "on_each_pair's_order": {"agree": 13, "disagree": 0, "too_close_to_tell": 2}, "mean_difference": -0.142, "mean_absolute_difference_as_percent_of_the_mean_size": 2.4, "mean_absolute_difference_in_changes_between_members_as_percent_of_their_mean_size": 6.8}}}, {"quantity": "the energy to take off SiS(g), in eV", "methods_and_checks": ["r²SCAN+rVV10. Each value is one local removal from the lowest structure that a search found, with ligands from within 5 Å. What stays behind was only relaxed, so a value is an upper bound, and can jump by several eV between members with the atom that was within reach and how well its hole heals. All the methods share those structures, so their agreement doesn't make such a jump a trend in etching. None has been checked against a measurement. RPBE, rev-vdW-DF2 and HSE06 are single points on the r²SCAN+rVV10 structures and lattice, and of those only rev-vdW-DF2 has dispersion. The cell keeps the untreated lattice, so a modified layer can be strained. Energies have no zero-point, thermal or spin–orbit terms, and none is a barrier."], "members": [{"member": "0.8 per nm², or 1/8 for each (1×1) cell of the unreconstructed face", "note": "Bonds cut: 3 Si–Si and 1 Si–S. It had 1 of its 1 ligand already.", "r²SCAN+rVV10": 4.84, "RPBE": 3.79, "rev-vdW-DF2": 4.2, "HSE06": 4.77}, {"member": "1.7 per nm², or 1/4 for each (1×1) cell of the unreconstructed face", "note": "Bonds cut: 3 Si–Si and 1 Si–S. It had 1 of its 1 ligand already. With the rest in its lowest known form it would be 3.50 eV in r²SCAN+rVV10.", "r²SCAN+rVV10": 4.72, "RPBE": 3.58, "rev-vdW-DF2": 4.06, "HSE06": 4.59}, {"member": "3.4 per nm², or 1/2 for each (1×1) cell of the unreconstructed face", "note": "Bonds cut: 4 Si–Si and 2 Si–S. It had none of its 1 ligand, and took 1 from other atoms.", "r²SCAN+rVV10": 4.2, "RPBE": 3.22, "rev-vdW-DF2": 3.92, "HSE06": 3.93}, {"member": "6.8 per nm², or 1 for each (1×1) cell of the unreconstructed face", "note": "Bonds cut: 4 Si–Si and 2 Si–S. It had none of its 1 ligand, and took 1 from other atoms.", "r²SCAN+rVV10": 4.31, "RPBE": 3.24, "rev-vdW-DF2": 3.8, "HSE06": 3.99}, {"member": "10.2 per nm², or 3/2 for each (1×1) cell of the unreconstructed face", "note": "Bonds cut: 2 Si–Si and 2 Si–S. It had 1 of its 1 ligand already.", "r²SCAN+rVV10": 3.87, "RPBE": 2.59, "rev-vdW-DF2": 3.5, "HSE06": 3.41}, {"member": "13.5 per nm², or 2 for each (1×1) cell of the unreconstructed face", "note": "Bonds cut: 4 Si–S. It had 1 of its 1 ligand already.", "r²SCAN+rVV10": 5.04, "RPBE": 3.54, "rev-vdW-DF2": 4.44, "HSE06": 4.63}], "agreement": {"margin": 0.03, "all methods": {"on_each_member's_sign": {"agree": 6, "disagree": 0}, "on_each_pair's_order": {"agree": 12, "disagree": 3}}, "RPBE against r²SCAN+rVV10": {"on_each_member's_sign": {"agree": 6, "disagree": 0}, "on_each_pair's_order": {"agree": 12, "disagree": 2, "too_close_to_tell": 1}, "mean_difference": -1.17, "mean_absolute_difference_as_percent_of_the_mean_size": 26.0, "mean_absolute_difference_in_changes_between_members_as_percent_of_their_mean_size": 41.1}, "rev-vdW-DF2 against r²SCAN+rVV10": {"on_each_member's_sign": {"agree": 6, "disagree": 0}, "on_each_pair's_order": {"agree": 14, "disagree": 1}, "mean_difference": -0.51, "mean_absolute_difference_as_percent_of_the_mean_size": 11.3, "mean_absolute_difference_in_changes_between_members_as_percent_of_their_mean_size": 34.2}, "HSE06 against r²SCAN+rVV10": {"on_each_member's_sign": {"agree": 6, "disagree": 0}, "on_each_pair's_order": {"agree": 14, "disagree": 1}, "mean_difference": -0.277, "mean_absolute_difference_as_percent_of_the_mean_size": 6.2, "mean_absolute_difference_in_changes_between_members_as_percent_of_their_mean_size": 34.7}}}]}